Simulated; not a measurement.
{"formula": "Ag3RuBr2F6", "space_group": "C2/m", "property": "magnetic ground state among collinear orders", "method": {"name": "r²SCAN", "program": "dft", "known_error": "On insulators without a U in our tests, it told rightly whether a magnet has a net moment or is an antiferromagnet in 124 of 135, missed measured ordered moments by 0.4 μB on average, and gave an order to 9 of 22 that really have none. Its competing phases and elements may have used any of our builds. Put on one zero, their energies agreed within 0.13 meV per atom in nine of ten, but about one magnetic run in fifty ended in another state."}, "notes": ["The moments are spins alone, and a site's is that within a sphere whose radius is about 0.4 of its atom's shortest bond. That holds only a third to three quarters of a 4d or 5d ion's spin.", "A label such as F1 counts that element's sites, in the structure's order."], "caution": "Some of these results are doubtful; see the notes after them.", "structure": {"cell": {"a": 13.509, "b": 6.873, "c": 4.706, "beta": 90.43}, "sites": [["Ag", "2a", 0, 0, 0], ["Ag", "4f", 0.25, 0.25, 0.5], ["Ru", "2d", 0, 0.5, 0.5], ["Br", "4i", 0.1883, 0, 0.1316], ["F", "4i", 0.3857, 0, 0.725], ["F", "8j", 0.0599, 0.3037, 0.721]], "relaxed_in": "r²SCAN", "starting_structure": "a calculated one from the Alexandria database"}, "values": {"magnetic_order": "antiferromagnetic", "kind_of_order_is_decided_in_this_method": true, "net_moment_μB_per_formula_unit": 0.0, "site_moments_μB": {"Ru": [1.53, -1.53], "F1": [0.11, -0.11], "F2": [0.11, -0.11]}, "list_of_orders": [{"order": "the ground state's order (spins opposed in all of the Ru–Ru pairs at 4.71 Å, none at 6.87 Å and all at 7.58 Å)", "energy_meV_per_magnetic_atom": -6.2}, {"order": "spins opposed in none of the Ru–Ru pairs at 4.71 Å, none at 6.87 Å and all at 7.58 Å", "energy_meV_per_magnetic_atom": -5.6}, {"order": "spins opposed in all of the Ru–Ru pairs at 4.71 Å, all at 6.87 Å and half at 7.58 Å", "energy_meV_per_magnetic_atom": -4.5}, {"order": "spins opposed in none of the Ru–Ru pairs at 4.71 Å, all at 6.87 Å and half at 7.58 Å", "energy_meV_per_magnetic_atom": -3.5}, {"order": "parallel spins", "energy_meV_per_magnetic_atom": 0}]}, "ground_state": {"method": "r²SCAN", "program": "dft", "energy_above_hull_meV_per_atom": 0}, "notes_on_the_results": {"notes": ["By their coarse meshes of k-points, the list's energies can be several meV off.", "Spins are opposed in all of the Ru–Ru pairs at 4.71 Å.", "This is the lowest state found from 11 collinear starts. The list's distances and energies, per Ru, are from rougher runs with fewer k-points, on the structure relaxed from parallel spins. With the full k-points, and relaxed only where that promised a gain, this state lies 6.1 meV per Ru below parallel spins. Relaxing this order promised next to no gain, so its structure is the one to which the parallel start relaxed. The list leaves out further states, from −2.8 up.", "Without a U, the gap in r²SCAN of a compound with moments on an open d shell can be several times too narrow.", "The ground state leaves out spin–orbit coupling, which is strong on Ru, and can change or remove the moments, and with them the order and any gap."]}}